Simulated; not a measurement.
{"series": "Capture at the levels of Au_Al in wurtzite AlN", "what_changes": "the charge", "about": "These values are gathered from the members' own records, and the series may have further members that aren't given here. A pair of members is compared in the methods that have both. The methods disagree on it if two put it in opposite orders, each by more than any stated margin, and it's otherwise too close to tell if one is within that margin. Signs are counted likewise. A percentage is null where the mean size is within the margin. Agreement between methods doesn't show that they're right.", "quantities": [{"quantity": "the level above the valence band, in eV", "methods_and_checks": ["DFT, in supercells of 120 to 224 sites, with the screened hybrid HSE06, r²SCAN with 1/ε∞ of exact exchange (DD-r²SCAN), the middle-range hybrid HISS and plain r²SCAN. Each has its own band edges and its own curves, along the line between the two charges' minima. A small v is a vacancy. HSE06's levels passed their lab check, missing 55 measured ones, mostly in Si, Ge and GaN, by 0.13 eV on average (10% of the gap), while HISS's and r²SCAN's failed it. HSE06's differences within a host missed by 0.14 eV, nearly their own mean size, its only three in oxides were about 0.4 eV too shallow, and no gate oxide or silicon nitride was checked."], "members": [{"member": "(+2/+1)", "note": "Its own record has further notes. It's outside the gap in r²SCAN.", "HSE06": 0.04, "DD-r²SCAN": 0.35, "r²SCAN": -0.3}, {"member": "(+1/0)", "HSE06": 1.17, "DD-r²SCAN": 1.67, "HISS": 1.54, "r²SCAN": 0.77}, {"member": "(0/-1)", "HSE06": 1.99, "DD-r²SCAN": 2.48, "HISS": 2.36, "r²SCAN": 1.58}, {"member": "(-1/-2)", "note": "Its own record has further notes.", "HSE06": 2.74, "DD-r²SCAN": 3.25, "HISS": 3.2, "r²SCAN": 2.31}], "agreement": {"margin": 0.03, "all methods": {"on_each_member's_sign": {"agree": 3}, "on_each_pair's_order": {"agree": 6, "disagree": 0}}, "DD-r²SCAN against HSE06": {"on_each_member's_sign": {"agree": 4, "disagree": 0}, "on_each_pair's_order": {"agree": 6, "disagree": 0}, "mean_difference": 0.452, "mean_absolute_difference_as_percent_of_the_mean_size": 30.5, "mean_absolute_difference_in_changes_between_members_as_percent_of_their_mean_size": 6.8}, "r²SCAN against HSE06": {"on_each_member's_sign": {"agree": 3}, "on_each_pair's_order": {"agree": 6, "disagree": 0}, "mean_difference": -0.395, "mean_absolute_difference_as_percent_of_the_mean_size": 26.6, "mean_absolute_difference_in_changes_between_members_as_percent_of_their_mean_size": 3.1}, "HISS against HSE06": {"on_each_member's_sign": {"agree": 3, "disagree": 0}, "on_each_pair's_order": {"agree": 3, "disagree": 0}, "mean_absolute_difference_as_percent_of_the_mean_size": 20.3, "mean_absolute_difference_in_changes_between_members_as_percent_of_their_mean_size": 5.7}}}, {"quantity": "the mean of the two charges' relaxation energies, in eV", "methods_and_checks": ["DFT, in supercells of 120 to 224 sites, with the screened hybrid HSE06, r²SCAN with 1/ε∞ of exact exchange (DD-r²SCAN), the middle-range hybrid HISS and plain r²SCAN. Each has its own band edges and its own curves, along the line between the two charges' minima. A small v is a vacancy. These missed their lab check: 20 in HSE06, mostly in GaN, were too large by 0.17 eV on average (53% of their mean), as an offset and not a factor, though changes within a host were good to 28%."], "members": [{"member": "(+2/+1)", "note": "Its own record has further notes. r²SCAN's rests on an extended curve.", "HSE06": 0.71, "DD-r²SCAN": 0.72, "r²SCAN": 0.5}, {"member": "(+1/0)", "HSE06": 0.53, "DD-r²SCAN": 0.55, "HISS": 0.57, "r²SCAN": 0.5}, {"member": "(0/-1)", "HSE06": 0.54, "DD-r²SCAN": 0.57, "HISS": 0.59, "r²SCAN": 0.51}, {"member": "(-1/-2)", "note": "Its own record has further notes.", "HSE06": 0.69, "DD-r²SCAN": 0.72, "HISS": 0.75, "r²SCAN": 0.65}], "agreement": {"margin": 0.03, "all methods": {"on_each_member's_sign": {"agree": 4, "disagree": 0}, "on_each_pair's_order": {"disagree": 0, "too_close_to_tell": 4}}, "DD-r²SCAN against HSE06": {"on_each_member's_sign": {"agree": 4, "disagree": 0}, "on_each_pair's_order": {"agree": 4, "disagree": 0}, "mean_difference": 0.0225, "mean_absolute_difference_as_percent_of_the_mean_size": 3.6, "mean_absolute_difference_in_changes_between_members_as_percent_of_their_mean_size": 10.1}, "r²SCAN against HSE06": {"on_each_member's_sign": {"agree": 4, "disagree": 0}, "on_each_pair's_order": {"disagree": 0, "too_close_to_tell": 4}, "mean_difference": -0.0775, "mean_absolute_difference_as_percent_of_the_mean_size": 12.6, "mean_absolute_difference_in_changes_between_members_as_percent_of_their_mean_size": 79.7}, "HISS against HSE06": {"on_each_member's_sign": {"agree": 3, "disagree": 0}, "on_each_pair's_order": {"disagree": 0}, "mean_difference": 0.05, "mean_absolute_difference_as_percent_of_the_mean_size": 8.5, "mean_absolute_difference_in_changes_between_members_as_percent_of_their_mean_size": 12.5}}}, {"quantity": "the classical barrier to capturing a hole, in eV, where the level is in the gap and the curves give one under 2.5", "methods_and_checks": ["DFT, in supercells of 120 to 224 sites, with the screened hybrid HSE06, r²SCAN with 1/ε∞ of exact exchange (DD-r²SCAN), the middle-range hybrid HISS and plain r²SCAN. Each has its own band edges and its own curves, along the line between the two charges' minima. A small v is a vacancy. These missed their lab check: half of 16 in HSE06 were 0.12 to 2.3 eV where the measured activation energy is under 0.09, so a high one doesn't show that the real capture is slow."], "members": [{"member": "(+2/+1)", "note": "Its own record has further notes.", "DD-r²SCAN": 0.03}, {"member": "(+1/0)", "r²SCAN": 0.04}, {"member": "(0/-1)", "note": "HSE06's, DD-r²SCAN's, HISS's and r²SCAN's rest on an extended curve."}, {"member": "(-1/-2)", "note": "Its own record has further notes. HSE06's, DD-r²SCAN's, HISS's and r²SCAN's rest on an extended curve."}]}]}